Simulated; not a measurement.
{"material": "amorphous Hf₇₀Ga₃₀ oxide", "nominal_atomic_percent": {"Ga": 10.53, "Hf": 24.56, "O": 64.91}, "how_its_cells_were_made": "The learned potential PET-MAD-S 1.6 cooled 6 melts of about 98 atoms (starting temperature 4200 to 4400 K) at 92 to 97 K/ps, with its pressure corrected to DFT's, to 45% of their starting temperature, and then to 300 K in a few ps. VASP, in r²SCAN+rVV10 without spin, then relaxed each glass's atoms and volume at 0 K. Springs kept the hot anions from pairing. So fast a quench leaves more disorder than a real glass has, and the composition may really crystallise or unmix.", "cell": "Number 5 of 6. One cell's values scatter about the glass's.", "atoms_in_the_cell": {"Ga": 12, "Hf": 24, "O": 66}, "structure": {"method": "A learned potential's quench, last relaxed in r²SCAN+rVV10 by our DFT code.", "cubic_cell_side_angstrom": 10.794, "positions_angstrom": {"Ga": [[6.23, 7.06, 4.27], [0.49, 3.8, 0.04], [3.6, 7.51, 2.18], [7.41, 1.58, 5.95], [2.61, 1.4, 5.24], [0.67, 6.41, 1.91], [5.82, 5.55, 1.39], [10.04, 3.1, 6.0], [5.36, 9.7, 2.45], [0.06, 9.7, 4.88], [8.14, 7.36, 2.3], [10.59, 3.28, 2.91]], "Hf": [[4.24, 0.97, 7.89], [4.86, 8.7, 9.8], [3.83, 2.86, 0.17], [10.37, 9.26, 1.09], [7.42, 9.37, 6.89], [8.36, 3.39, 8.69], [1.93, 10.73, 10.27], [5.4, 4.88, 9.03], [2.11, 7.1, 9.86], [1.22, 6.79, 6.61], [2.02, 1.27, 2.47], [2.29, 3.79, 7.89], [7.76, 3.02, 0.84], [8.3, 6.19, 6.62], [4.93, 7.04, 6.9], [7.16, 10.61, 10.27], [8.05, 6.85, 9.7], [8.02, 4.17, 3.8], [10.07, 9.18, 8.46], [8.04, 10.7, 3.1], [3.11, 9.12, 5.11], [5.21, 2.37, 2.99], [5.24, 3.67, 6.11], [2.47, 4.57, 3.85]], "O": [[4.64, 4.82, 0.17], [8.1, 1.7, 2.27], [6.71, 2.78, 4.64], [10.79, 10.33, 9.98], [2.42, 1.07, 8.74], [0.57, 3.2, 7.18], [3.69, 1.19, 3.7], [6.02, 0.44, 3.16], [5.62, 2.23, 0.96], [9.07, 4.1, 2.09], [8.56, 7.91, 7.88], [0.52, 4.94, 3.13], [3.35, 2.57, 6.5], [7.0, 8.73, 3.01], [2.05, 5.16, 5.68], [5.58, 8.89, 7.55], [0.96, 5.58, 0.27], [2.03, 3.39, 9.91], [7.71, 10.71, 5.28], [9.53, 8.06, 10.27], [7.13, 4.47, 10.15], [4.22, 6.86, 8.95], [6.65, 3.84, 7.66], [8.42, 10.1, 1.08], [7.63, 1.79, 9.98], [0.85, 7.95, 8.4], [3.05, 7.81, 6.69], [4.2, 4.95, 7.3], [2.86, 9.18, 9.57], [1.23, 8.02, 0.73], [5.16, 6.59, 2.74], [7.37, 7.8, 5.68], [3.11, 1.04, 0.73], [6.49, 4.08, 2.35], [9.59, 2.56, 4.29], [8.18, 10.34, 8.53], [6.56, 6.37, 8.18], [1.27, 8.28, 5.0], [5.32, 0.0, 9.23], [7.33, 6.53, 0.87], [2.36, 6.41, 2.86], [10.09, 9.79, 6.54], [5.48, 9.82, 0.67], [4.4, 2.95, 8.94], [4.36, 3.85, 4.3], [9.94, 7.5, 2.15], [1.53, 0.05, 4.43], [3.86, 7.48, 0.42], [1.06, 10.59, 1.5], [8.77, 2.17, 7.05], [1.55, 2.69, 4.11], [8.79, 4.47, 5.68], [1.77, 5.66, 8.35], [3.44, 10.72, 6.28], [8.96, 5.33, 8.43], [5.75, 1.61, 6.69], [0.68, 2.55, 1.49], [9.87, 9.89, 3.34], [6.08, 5.6, 5.62], [6.86, 8.48, 9.88], [7.81, 6.17, 3.66], [10.14, 6.68, 6.14], [9.59, 3.35, 10.35], [3.31, 3.24, 2.1], [3.68, 9.17, 3.01], [4.82, 8.0, 5.03]]}}, "density": {"method": "The volume that VASP's r²SCAN+rVV10 gave after the learned potential's quench.", "known_error": "It was 4% from the measured density (root mean square) in 45 oxide glasses and dense films.", "g_per_cm3": 8.15}, "thermal_conductivity": {"method": "Calculated by the harmonic theory of Allen and Feldman, in r²SCAN+rVV10 without spin, by our plane-wave PAW DFT code. That relaxed the cell's atoms again at its volume, to 0.003 eV/Å, and found its force constants by perturbation theory, at 500 eV and Γ. They were interpolated to 4×4×4 wavevectors, with the long-ranged forces of the Born charges. A mode's diffusivity sums its couplings to the others by the heat flux, and we gave that sum's delta function a Gaussian's standard deviation of 1.1 meV, which is four spacings of the lower half of the modes. The modes have Bose–Einstein statistics, and the structure is frozen at every temperature. Anharmonicity, the long free paths of sound waves, any electrons' heat and a film's interfaces are left out.", "known_error": "It usually reads low, and it failed its check on films. For about 55 bulk oxide glasses at room temperature, it gave a median 0.8 of the measured value, and 0.65 to 1.1 for eight in ten. About a quarter of those were measured as diffusivities, which we multiplied by our own heat capacities. For 19 oxide and nitride films the median was 0.8 too, but that range was 0.5 to 1.6, and it predicted the changes between one laboratory's films no better than assuming none. In–Zn and In–Ga–Zn oxides read 0.45 to 0.75, and no oxide of Hf or Zr could be checked. Other temperatures are nearly unchecked, and the cold values can be much lower still, as Si₃N₄'s was at 100 K.", "cautions": ["Some of these results are doubtful; see the notes after them."], "at_300_k_w_per_m_k": 0.808, "along_x_y_and_z_at_300_k_w_per_m_k": [0.79, 0.794, 0.84], "by_temperature_w_per_m_k": {"100 K": 0.409, "150 K": 0.559, "200 K": 0.669, "250 K": 0.75, "300 K": 0.808, "400 K": 0.881, "500 K": 0.922, "600 K": 0.947}, "notes_on_the_results": {"cautions": ["In this cell, the Bragg reflections are near or over our limit for a glass, so there may be some crystalline order.", "In this cell, some interpolated modes away from Γ are imaginary, and are left out."]}}, "dielectric_response": {"method": "Perturbation theory in r²SCAN+rVV10 by our DFT code, on a shifted 2×2×2 mesh, with the ions' part from the harmonic modes at Γ. One soft mode can dominate that part in a cell.", "known_error": "These weren't themselves checked against measurements. In 356 oxide cells both constants were a median 2% above those of a method in VASP, whose static constant erred by about 25% against measured oxides. That one was 1.6 to 1.8 times too high for five of nine films with much La or Zr, and only 0.4 to 0.6 of the four highest measured constants, those of Nb₂O₅, SrTa₂O₆, LaLuO₃ and a bismuth borate.", "electronic_dielectric_constant": 4.1, "static_dielectric_constant": 17.6, "mean_born_charges_e": {"Ga": 3.08, "Hf": 4.93, "O": -2.35}}, "run_times": ["r²SCAN+rVV10 relaxation, perturbation theory with a field and Allen–Feldman sums in our DFT code (102 atoms): 1,042 s on 16 vCPUs (AMD EPYC)."]}